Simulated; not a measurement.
{"formula": "Rb2PtBrCl3", "space_group": "Amm2", "property": "spin–orbit splittings at the band edges", "method": {"name": "r²SCAN with spin–orbit coupling", "program": "dft", "known_error": "In our tests on 11 semiconductors with no atom heavier than tellurium, r²SCAN's split-off energies were typically 5% under the measured ones (in Carrier and Wei, arXiv:cond-mat/0403409), while its gaps are usually too narrow, and its spin splittings have had only one test against measurement (Sakano et al., arXiv:1205.3005)."}, "notes": ["The bands, and so the gap, were made self-consistent with spin–orbit coupling, with no atom moved.", "Coordinates of k are in the reciprocal axes of the conventional cell.", "The remaining notes are on the crystal's structure and ground state.", "In our tests on compounds of Rh, Ir, Pd, Pt or Au with oxygen or a halogen, the gap in r²SCAN+rVV10 was typically 30 to 50% narrower than HSE06's, which may itself be too wide.", "With spin–orbit coupling a gap in r²SCAN+rVV10 is usually too narrow, so it needn't be nearer the real one than the gap without."], "structure": {"cell": {"a": 4.365, "b": 10.426, "c": 9.891}, "sites": [["Rb", "4d", 0, 0.2402, 0], ["Pt", "2b", 0.5, 0, 0.2517], ["Br", "2b", 0.5, 0, 0.4984], ["Cl", "2b", 0.5, 0, 0.0161], ["Cl", "4e", 0.5, 0.222, 0.2509]], "relaxed_in": "r²SCAN+rVV10", "starting_structure": "a calculated one, made by putting other elements into a structure from the Materials Project or the Crystallography Open Database and relaxing it with the learned potential PET-OMat"}, "values": {"r²SCAN_gap_without_the_coupling_eV": 2.09, "r²SCAN_gap_with_the_coupling_eV": 1.84, "valence_top_at": "zone-boundary point k = (0, 1, 0)", "conduction_bottom_at": "zone-boundary point k = (0, 1, 0)", "valence_spin_splitting_meV": 0, "valence_spin_splitting_coefficient_α_eV_Å": "under 0.05", "conduction_spin_splitting_meV": 0, "conduction_spin_splitting_coefficient_α_eV_Å": "under 0.05"}, "ground_state": {"method": "r²SCAN+rVV10", "program": "dft", "energy_above_hull_meV_per_atom": 35, "magnetic_order": "none"}, "notes_on_the_results": {"notes": ["Without the coupling, the valence edge at the zone-boundary point k = (0, 1, 0) has three levels within 164 meV. With it, the second pair of levels there lies 346 meV lower than the first, and the third 715 meV lower. The closest fit to one threefold level has a split-off energy of 529 meV. That doesn't count as a value, since the fit misses one of the levels by 126 meV.", "Without the coupling, the conduction edge isn't a threefold level that lies clear of the other bands, so it gets no split-off energy.", "Spins at the valence edge: the band's two branches lie within 1 meV of each other. Near the zone-boundary point k = (0, 1, 0) they have no splitting that is linear in k, or one with a coefficient under 0.05 eV Å. The fit gives about 0.046, which is too small to be resolved here.", "Spins at the conduction edge: the band's two branches lie within 1 meV of each other. Near the zone-boundary point k = (0, 1, 0) they have no splitting that is linear in k, or one with a coefficient under 0.05 eV Å. The fit gives about 0.007, which is too small to be resolved here."]}, "run_times": {"this_property": ["r²SCAN single point, 2 runs (7 atoms): 10 s (48 k-points) and 16 s (168 k-points) on 4 vCPUs (Intel Xeon).", "r²SCAN single point with band energies, 2 runs (7 atoms, 48 k-points): 12 s (bands at 10 k-points) and 32 s (bands at 68 k-points) on 4 vCPUs (Intel Xeon).", "r²SCAN+SOC single point with band energies (7 atoms, 48 k-points, with a search for the band edges over many further k-points): 26 s on 16 vCPUs (Intel Xeon).", "Together these used 12 vCPU-minutes."]}}